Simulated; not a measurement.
{"fragment": "Mo(HN(CH3)2)N", "formula": "MoC2H7N2", "face": "β-Mo₂N(001)", "about": "Part of a network of reactions for the thermal atomic layer deposition of Mo2N on itself. The slab was cut from the crystal at rev-vdW-DF2's lattice (a = 4.244, c = 7.987 Å), and is 10.3 Å thick, with its lowest 67% of atoms held and Mo and N outermost. In rev-vdW-DF2 it had the lowest surface energy of 12 endings with the film's own formula, of 8 low-index faces that aren't polar, each in its smallest cell. In rev-vdW-DF2's tests of this slab with Cl, CO and an adatom, a finer k-mesh than the energies' moved an energy of adsorption by up to 0.03 eV (1.3%), a wider cell (where the site was the same) by 0.01 eV (0.4%), and more held layers by 0.01 eV (0.6%), where the percentages are of those energies' mean size. In rev-vdW-DF2 3.5% of the bulk crystal's phonon modes are imaginary, down to 125i cm⁻¹, so it may distort, though this slab didn't. By that functional's static energies this ending would take up more N wherever the film is stable, so a lone fragment here binds to a face that would probably be partly covered. Vibrations are taken on a rigid slab, so by the reduced mass the stretch of a bond to one of its N, other than H's, can be a quarter or more too low. The film is taken to be this form of the crystal, though it may grow in another, or be amorphous.", "method": "Plane-wave PAW DFT. rev-vdW-DF2 made the structures and vibrations, from starts that learned potentials proposed, and r²SCAN+rVV10, optB88-vdW and RPBE are single points on those structures. optB88-vdW is close kin to rev-vdW-DF2, so their agreement shows little, and RPBE has no dispersion, so it binds large fragments too weakly. A star marks what is adsorbed. Each fragment is alone in its cell on a clean face, where a film that grows is crowded and rough. Energies are electronic, with no zero-point energy unless they say so. The slab is Mo72N36, with its lowest 72 atoms held, in a cell of 1.08 nm² by 27.5 Å, with a dipole correction. Its k-mesh is 2×2 shifted for structures and 3×3 shifted for energies, which are extrapolated from a Gaussian smearing of 0.2 eV. Each energy had a search for lower electronic states. rev-vdW-DF2's also tested for a magnet, and the other methods have spin only where it found one. Free molecules and solids were relaxed in rev-vdW-DF2 too, in cells and meshes of their own, and each method has one cutoff for them and the slab. Atoms count as bonded within 1.22 times the sum of their covalent radii plus 0.1 Å, and hollows of different stacking aren't told apart. Wavenumbers are with the slab held still, so by the reduced mass the stretch of a bond to one of its atoms is too low, by up to about half where that atom is much the lighter.", "search": "The learned potential PET-MAD relaxed 112 starts, which were made by docking it at random sites. It then tried 96 changes to the lowest. Another learned potential relaxed 144 more starts. DFT relaxed 5 of the proposed structures.", "known_errors": ["Against 9 binding energies of H, O and small molecules on Ru, Rh and Ir, derived from measurements, the mean absolute error was 0.33 eV (29% of the mean size) in rev-vdW-DF2, 0.49 (43%) in r²SCAN+rVV10, 0.33 (29%) in optB88-vdW and 0.29 (25%) in RPBE. In rev-vdW-DF2, all of them were too strong. RPBE's error is mostly that of NH₃ and two alkanes, which it binds too weakly or not at all. In rev-vdW-DF2, 7 differences between them of over 0.2 eV (0.61 on average) were 25% off, and 100% had the right sign. So rev-vdW-DF2 missed our pass mark (0.2 eV and 25%, with differences under 50% off and 85% right in sign). Trends between faces are barely tested. No measured case had a halogen, a precursor or a large ligand, or was on Mo or a compound.", "In all 26 whole reactions that were checked against tabulated enthalpies (of metal halides, carbonyls and RuO₄), all four methods put the way from the gaseous precursor to the film too far uphill, by a mean 1.6 to 1.9 eV a molecule (47% to 57% of the mean size). Their spread doesn't show this error, and how it's shared among the steps is unknown.", "A random 75 early fragments were searched again, about three times as hard and from another seed. In rev-vdW-DF2 that found a state over 0.1 eV lower (3% of a mean formation energy) in 6 of them, by at most 0.8 eV. The larger ones among them had had about 50 to 65 starts on PET-MAD, where later ones have 112."], "formation_energy_eV": {"reaction": "Mo(solid) + 2 CH4(g) + 2 NH3(g) → Mo(HN(CH3)2)N* + 3.5 H2(g)", "rev-vdW-DF2": 1.43, "r²SCAN+rVV10": 1.63, "optB88-vdW": 1.25, "RPBE": 2.9, "range": "1.65 eV, 92% of their mean size (0.38 eV without RPBE)", "signs": "agree"}, "in_rev-vdW-DF2": {"bonded": "Mo to 4 Mo and 1 N; N to 2 Mo", "bonds_to_the_slab_Å": {"Mo1–Mo(s)": [2.43, 2.5, 3.02, 3.09], "Mo1–N(s)": [2.63], "N12–Mo(s)": [2.11, 2.11]}, "own_bonds_Å": {"Mo1–N6": 2.23, "C2–N6": 1.48, "N6–C8": 1.49, "Mo1–N12": 1.83}, "bader_charge_e": -0.3, "bader_charges_e": {"Mo1": 0.83, "C2": 0.29, "N6": -1.01, "C8": 0.29, "N12": -1.18}, "work_function_eV": {"clean": 4.15, "with_it": 2.99}, "d_band_centre_of_the_bonded_atoms_when_clean_eV": -0.3, "largest_move_of_a_slab_atom_Å": 0.23, "wavenumbers_cm-1": "43 53 70 126 141 174 204 222 236 256 321 374 427 439 739 872 953 994 1034 1099 1190 1225 1383 1388 1411 1431 1438 1448 1451 2917 2923 2993 3010 3029 3045 3329", "poses_and_their_eV_above_it_on_the_structures_mesh": [["Mo to 4 Mo; N to 2 Mo", 0.0], ["Mo to 4 Mo and 1 N; N to 2 Mo", 0.0]], "structure_Å": "Mo1 0.00 0.00 1.38; C2 -0.40 -2.49 3.34; H3 -0.47 -2.89 4.36; H4 -1.32 -2.74 2.78; H5 0.46 -2.93 2.81; N6 -0.27 -1.01 3.36; H7 0.61 -0.79 3.85; C8 -1.39 -0.37 4.09; H9 -2.32 -0.58 3.54; H10 -1.23 0.71 4.12; H11 -1.48 -0.78 5.11; N12 0.05 1.83 1.34; Mo(s) 1.42 2.24 -0.20; Mo(s) -1.57 -0.73 -0.33; N(s) 0.03 -2.19 -0.06; Mo(s) 1.77 -0.75 -0.23; Mo(s) -1.35 2.19 -0.19"}, "doubts": ["Some of these results are doubtful; see the notes after them."], "notes_on_the_results": {"doubts": ["It had the program's warning on its electronic state: density in vacuum."]}, "run_times": ["a search for a fragment's poses with the learned potential PET-MAD (120 atoms): 2,028 s on 16 vCPUs (Intel Xeon).", "relaxations with a learned potential, and not DFT (120 atoms): 28 s on one shared H100.", "rev-vdW-DF2 relaxation of a slab, 6 runs (108 to 120 atoms): 56 to 1,254 s each on 16 vCPUs (AMD EPYC, Intel Xeon).", "rev-vdW-DF2 single point on a slab, with a search for lower electronic states, 4 runs (108 to 120 atoms): 31 to 2,413 s each on 16 vCPUs (AMD EPYC, Intel Xeon).", "r²SCAN+rVV10 single point on a slab, with a search for lower electronic states, 2 runs (108 to 120 atoms): 227 to 430 s each on 16 vCPUs (AMD EPYC, Intel Xeon).", "optB88-vdW single point on a slab, with a search for lower electronic states, 2 runs (108 to 120 atoms): 72 to 95 s each on 16 vCPUs (AMD EPYC, Intel Xeon).", "RPBE single point on a slab, with a search for lower electronic states, 2 runs (108 to 120 atoms): 59 to 122 s each on 16 vCPUs (AMD EPYC, Intel Xeon).", "rev-vdW-DF2 force constants of an adsorbate by finite differences in the DFT code, 2 runs (120 atoms): 1,414 to 2,923 s each on 16 vCPUs (Intel Xeon)."]}